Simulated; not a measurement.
{"formula": "RbSr4(BO3)3", "space_group": "Ama2", "property": "spin–orbit splittings at the band edges", "method": {"name": "r²SCAN with spin–orbit coupling", "program": "dft", "known_error": "In our tests on 11 semiconductors with no atom heavier than tellurium, r²SCAN's split-off energies were typically 5% under the measured ones (in Carrier and Wei, arXiv:cond-mat/0403409), while its gaps are usually too narrow, and its spin splittings have had only one test against measurement (Sakano et al., arXiv:1205.3005)."}, "notes": ["The bands, and so the gap, were made self-consistent with spin–orbit coupling, with no atom moved.", "Coordinates of k are in the reciprocal axes of the conventional cell.", "The remaining notes are on the crystal's structure and ground state.", "The gap in r²SCAN is typically 20 to 30% too narrow, by our tests."], "structure": {"cell": {"a": 11.034, "b": 12.09, "c": 6.912}, "sites": [["Rb", "4b", 0.25, 0.0832, -0.0013], ["Sr", "4a", 0, 0, 0.4664], ["Sr", "4b", 0.25, 0.353, 0.2449], ["Sr", "8c", 0.0297, 0.2855, 0.6132], ["B", "4a", 0, 0, 0.8976], ["B", "4b", 0.25, 0.1248, 0.4373], ["B", "4b", 0.25, 0.3297, 0.8254], ["O", "4a", 0, 0, 0.0962], ["O", "4b", 0.25, 0.0421, 0.5715], ["O", "4b", 0.25, 0.3505, 0.6303], ["O", "8c", 0.0254, 0.4031, 0.2977], ["O", "8c", 0.1416, 0.1677, 0.3619], ["O", "8c", 0.1416, 0.3143, 0.9259]], "relaxed_in": "r²SCAN", "starting_structure": "a calculated one from the Materials Cloud three-dimensional crystals database, as copied in the data set Massive Atomic Diversity"}, "values": {"r²SCAN_gap_without_the_coupling_eV": 5.09, "r²SCAN_gap_with_the_coupling_eV": 5.09, "valence_top_at": "zone-boundary point k = (0, 1, 0)", "conduction_bottom_at": "Γ", "valence_spin_splitting_meV": 0, "valence_spin_splitting_coefficient_α_eV_Å": "under 0.05", "conduction_spin_splitting_meV": 0, "conduction_spin_splitting_coefficient_α_eV_Å": "under 0.05"}, "ground_state": {"method": "r²SCAN", "program": "dft", "energy_above_hull_meV_per_atom": 0, "magnetic_order": "none"}, "notes_on_the_results": {"notes": ["Without the coupling, neither edge is a threefold level that lies clear of the other bands, so no split-off energy is given.", "Spins at the valence edge: the band's two branches lie within 1 meV of each other. Near the zone-boundary point k = (0, 1, 0) they have no splitting that is linear in k, or one with a coefficient under 0.05 eV Å.", "Spins at the conduction edge: the band's two branches lie within 1 meV of each other. Near Γ they have no splitting that is linear in k, or one with a coefficient under 0.05 eV Å."]}, "run_times": {"this_property": ["r²SCAN+SOC single point with band energies (34 atoms, 24 k-points, with a search for the band edges over many further k-points): 2.5 min on 16 vCPUs (AMD EPYC)."]}}